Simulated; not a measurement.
{"formula": "Ta3AuN", "space_group": "Cmcm", "property": "optical response and colour of a metal", "method": {"name": "r²SCAN", "program": "dft", "known_error": "In our tests on 21 metals, its reflectance near 633 nm missed the measured one by 4 percentage points in the median, but by 19 to 28 in copper, TiN and AuAl₂, and in an earlier test by 38 in VN."}, "notes": ["The spectrum is that of independent particles, without local fields or spin–orbit coupling. The free electrons' damping isn't calculated, but taken as 0.1 eV. The transitions between bands are smeared by 0.1 eV, and their lifetimes, which would smooth peaks and dips, are left out.", "A reflectance is a flat surface's at normal incidence, and the colour is that of its mirror reflection in daylight. They and ε are means over polarisations. The film is free-standing and has that mean ε, and the sunlight is AM1.5G. The sphere is far smaller than the wavelength, and a value for a range is a mean over photon energy.", "r²SCAN puts the filled d bands of Au too high, so any transitions from them begin too low, in a true metal by some tenths of an eV.", "The lowest plasmon is taken as the first energy at which ε₁ rises through zero with an ε₂ under 2, or under 5 if that zero is sharp. The strongest peak of energy loss can lie far higher. Over 8 eV ε₁ often grazes zero, so the plasmon can be many eV wide, and another zero could have counted. Its energy hasn't been tested against measurement."], "values": {"unscreened_plasma_energy_of_free_electrons_eV": 3.01, "least_unscreened_plasma_energy_over_polarisations_eV": 2.74, "polarisation_of_plasmon_and_onset": "along a", "lowest_plasmon_eV": 17.24, "interband_onset_eV": null, "reflectance_percent": {"450 nm": 51, "550 nm": 51, "633 nm": 53, "650 nm": 53}, "permittivity_at_633_nm": {"ε1": 4.6, "ε2": 22}, "interband_ε2": {"0.5 eV": 51, "0.75 eV": 43, "1 eV": 40, "1.25 eV": 36, "1.5 eV": 29, "2 eV": 22, "3 eV": 19, "5 eV": 8.4}, "colour_CIELAB": {"L*": 77, "a*": 2, "b*": 0, "C*": 2}, "sunlight_absorbed_by_an_opaque_piece_percent": 44, "daylight_through_a_10_nm_film_percent": 21, "width_of_hyperbolic_range_eV": 0.0, "absorption_of_a_small_sphere_in_water_um2_per_um3": {"400 to 700 nm": 12, "700 to 1350 nm": 4.3}, "mean_interband_ε2_from_800_to_2500_nm": 39}, "structure": {"cell": {"a": 3.083, "b": 10.954, "c": 8.908}, "sites": [["Ta", "4c", 0, 0.0285, 0.25], ["Ta", "8f", 0, 0.3703, 0.0263], ["Au", "4c", 0, 0.7545, 0.25], ["N", "4a", 0, 0, 0]], "relaxed_in": "r²SCAN", "starting_structure": "a calculated one from the Alexandria database"}, "ground_state": {"method": "r²SCAN", "program": "dft", "energy_above_hull_meV_per_atom": 70, "magnetic_order": "none"}, "notes_on_the_results": {"notes": ["The free electrons' plasma energy is 3.01 eV (3.4 along a, 2.7 along b and 2.8 along c). The plasmon is given for light polarised along a, where the crystal conducts best. That polarisation's ε₁ first rises through zero at 0.59 eV, but with an ε₂ of 60 that is too damped to count as a plasmon. The lowest zero that is sharp, or has little loss, is the plasmon at 17.24 eV.", "For light polarised along a, the ε₂ of the transitions between bands is already over 1 at 0.3 eV, the lowest energy that is looked at, so no onset is given. A clear window, in which it stays under 1 just above the plasmon, is looked for only where the plasmon lies under 5 eV.", "At 633 nm, by axis, ε is −0.61 + 22i along a, 6.4 + 23i along b and 8.1 + 21i along c. Depending on the polarisation, it reflects 55% along a, 53% along b and 50% along c, a contrast of 5 points.", "The absorption of a small sphere of it in water has no strong, clear peak between 0.5 and 5 eV, but rises to 52 μm² per μm³ by 5 eV. The sphere's plasmon needs ε₁ near −3.5 and a small ε₂.", "From 3.67 eV to 5.87 eV, ε₁ is negative for one polarisation and positive for another, and that is the widest of several such stretches. But to count as hyperbolic it has to be larger in size than ε₂ in both, and no such range is 0.05 eV wide. Within that stretch it comes nearest at 4.28 eV, where ε is −3.6 + 11i along a, −0.55 + 10i along b and 2.9 + 10i along c."]}, "run_times": {"this_property": ["r²SCAN single point with independent-particle optics (10 atoms, 432 k-points, 216-point k-mesh for the optics, 141 bands, k·p interpolation between the k-points): 1.9 min on 4 vCPUs (AMD EPYC)."]}}